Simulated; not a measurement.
{"formula": "ZnSn2F6", "space_group": "P2_1/c", "property": "electronic permittivity and Born charges", "method": {"name": "HSE06 perturbation theory, with the ions held, on the structure from r²SCAN", "program": "dft", "known_error": "In our tests of HSE06 on 19 crystals without moments, the electronic permittivity was typically 2% from the measured one, and at worst 35% too low."}, "notes": ["The indices and the reflectance, at normal incidence, hold well below the gap and above the vibrations, and the polarisability is by Clausius and Mossotti's relation. A single permittivity is a mean over directions, and the single index and the reflectance follow from the mean electronic permittivity. The principal indices are listed lowest first, and the birefringence is their spread.", "Tensors have x along a and y in the plane of a and b, and a Born tensor is that of the atom at its site's listed position, with a row for each direction of the field. An element's sites are numbered in the structure's order.", "The structure's stability wasn't tested in HSE06.", "The values leave out spin–orbit coupling.", "The remaining notes are on the crystal's structure and ground state.", "The gap of a halide in r²SCAN is typically 25 to 35% too narrow, by our tests."], "structure": {"cell": {"a": 5.561, "b": 7.785, "c": 9.165, "beta": 124.12}, "sites": [["Zn", "2a", 0, 0, 0], ["Sn", "4e", 0.2749, 0.1281, 0.7435], ["F", "4e", 0.1853, 0.11, 0.2384], ["F", "4e", 0.2889, 0.6965, 0.6062], ["F", "4e", 0.2969, 0.1322, 0.9807]], "relaxed_in": "r²SCAN", "starting_structure": "a calculated one from the Alexandria database"}, "values": {"electronic_permittivity": 2.53, "refractive_index": 1.59, "principal_refractive_indices": [1.581, 1.582, 1.61], "birefringence": 0.03, "reflectance_below_the_gap": 0.052, "electronic_polarisability_Å3_per_formula_unit": 13.3, "electronic_permittivity_tensor": [[2.51, 0, 0.03], [0, 2.5, 0], [0.03, 0, 2.58]], "born_charges_e": [{"site": "Zn", "mean": 2.34, "tensor": [[2.56, -0.15, 0.24], [-0.05, 2.24, 0.37], [-0.04, -0.12, 2.21]]}, {"site": "Sn", "mean": 2.61, "tensor": [[2.45, 0.06, 0], [0.02, 2.64, -0.12], [0.07, -0.15, 2.73]]}, {"site": "F1", "mean": -1.24, "tensor": [[-0.84, -0.3, 0.04], [-0.29, -1.99, -0.21], [0.03, -0.35, -0.88]]}, {"site": "F2", "mean": -1.24, "tensor": [[-1.57, 0.18, -0.84], [0.09, -0.96, 0.08], [-0.76, 0.09, -1.18]]}, {"site": "F3", "mean": -1.3, "tensor": [[-1.32, 0.01, 0.68], [-0.09, -0.8, 0.12], [0.68, -0.04, -1.77]]}]}, "ground_state": {"method": "r²SCAN", "program": "dft", "energy_above_hull_meV_per_atom": 22, "magnetic_order": "none"}, "run_times": {"this_property": ["HSE06 single point (18 atoms, 8 k-points): 12 s on 16 vCPUs (AMD EPYC).", "HSE06 DFPT permittivity and Born charges with their ground state (18 atoms, 8 k-points, further k-points of its own for the field's response): 60 s on 16 vCPUs (AMD EPYC).", "Together these used 19 vCPU-minutes."]}}